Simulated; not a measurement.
{"material": "amorphous Si₁₁S₅₀Se₃₉", "family": "infrared chalcogenide glasses", "design": {"base": "S", "second": "Se", "second_percent": 39, "third": "Si", "third_percent": 11, "fourth": null, "fourth_percent": 0}, "nominal_atomic_percent": {"S": 50.0, "Se": 39.0, "Si": 11.0}, "method": "One cell of this glass, which learned potentials quenched from the melt and DFT then relaxed. One cell's values scatter about the glass's. The melts were cooled under a load, which was chosen to bring six trial glasses near their measured densities. So fast a quench leaves more disorder than a real glass has, and the composition may really crystallise or unmix. VASP then calculated the cells in r²SCAN+rVV10 at one k-point, without spin. A cell counts as relaxed if no force is over 0.15 eV/Å. A learned potential proposes how the ions follow a strain or a field, and directions in which it slides are pinned. That can leave one cell's modulus a fifth too high. The moduli are Voigt's averages, an upper bound. Neighbours are counted within 0.4 Å of the sum of their covalent radii but not across four-membered rings, and their means are over the atoms. The mean bond length averages each kind of bond's median. The formation energy is from the elements' crystals and molecules, whose runs had their own cutoff and k-meshes, with no correction. The electrons' responses are plain r²SCAN's. The spectrum is of independent electrons on a finer mesh, with the empty bands raised by HSE06's shift. Tauc's line is fitted where α is 100,000 to 400,000 per cm. The index is at 1550 nm, from that spectrum alone. The index leaves out the defects' absorption, below the Tauc gap or under 0.25 eV in r²SCAN. A nearly gapless cell's index can be a fifth from the others'.", "check_against_measurements": {"summary": "Against measurements on chalcogenide films and glasses, this method's mean error, and its root-mean-square error in a change, were: density 3% low and 4% (32 cases, and 1 with no value); Young's modulus 14% low and 20% (32 cases); index 7% high and 11% (18 cases); dielectric constant κ 4% high and 24% (8 cases, and 2 with no value); Tauc gap 22% low and 29% (27 cases). Over amorphous materials of all sorts, they were 1% high and 2% for 50 bond lengths, and 1% high and 13% for 53 coordination numbers. Between like materials the Tauc gap did no better than predicting no change. There were too few cases to judge dielectric constant κ. No formation energy or thermal conductivity was compared.", "properties": {"density": {"bar": "met", "least_change_taken_as_resolved": "10%"}, "Young's modulus": {"bar": "missed, with an error in a change of 20%, against a bar of 13% and 44% for predicting no change", "least_change_taken_as_resolved": "22%"}, "refractive index": {"bar": "missed, with an error in a change of 11%, against a bar of 3.5% and 22% for predicting no change", "least_change_taken_as_resolved": "13%"}, "mean bond length": {"bar": "missed, with an error in a change of 2.7% among films, against a bar of 2% and 22% for predicting no change", "least_change_taken_as_resolved": "4%"}, "mean coordination number": {"bar": "missed, with an error in a change of 13% (15% among films), against a bar of 10% and 69% for predicting no change", "least_change_taken_as_resolved": "17%"}}, "failed": {"Tauc gap, between like materials": "an error in a change of 29%, against a bar of 9% and 24% for predicting no change"}}, "atoms_in_the_cell": {"S": 50, "Se": 39, "Si": 11}, "density_g_per_cm3": 2.804, "youngs_modulus_gpa": 8.783, "mean_coordination": 2.22, "mean_bond_length_angstrom": 2.201, "formation_energy_ev_per_atom": -0.111, "static_dielectric_constant": 5.461, "refractive_index": 2.162, "bulk_modulus_gpa": 7.689, "shear_modulus_gpa": 3.353, "electronic_dielectric_constant": 4.766, "hse06_gap_between_levels_at_gamma_ev": 2.281, "failures": [], "structure_from_the_learned_potential": {"cubic_cell_side_angstrom": 14.244, "positions_angstrom": {"S": [[6.513, 3.588, 13.689], [6.72, 8.396, 7.993], [7.392, 4.526, 12.166], [3.563, 4.197, 2.01], [14.067, 8.714, 4.135], [1.265, 4.123, 7.518], [10.345, 2.14, 11.785], [3.198, 11.264, 7.956], [4.424, 12.444, 12.714], [2.322, 2.094, 10.161], [8.652, 5.985, 3.456], [8.85, 11.264, 13.23], [1.324, 5.379, 9.162], [8.09, 9.917, 8.13], [2.098, 4.461, 13.042], [9.471, 7.573, 13.848], [5.4, 7.478, 2.781], [12.511, 11.535, 12.846], [3.844, 12.545, 6.412], [6.543, 13.728, 5.816], [5.815, 5.891, 5.874], [13.33, 2.214, 9.66], [1.657, 11.563, 4.053], [7.445, 8.793, 4.882], [12.146, 3.686, 4.864], [9.323, 7.291, 10.135], [0.188, 3.92, 12.393], [9.762, 11.182, 3.32], [1.005, 0.805, 7.036], [11.334, 4.127, 2.968], [13.222, 5.391, 5.194], [1.3, 9.741, 11.453], [10.415, 7.581, 6.848], [9.792, 9.569, 2.134], [1.326, 2.012, 1.12], [8.433, 3.632, 6.128], [11.44, 0.615, 6.374], [1.416, 7.759, 11.945], [11.079, 9.343, 5.937], [10.456, 13.791, 9.38], [10.935, 4.124, 11.315], [1.44, 2.953, 4.5], [3.78, 10.755, 13.69], [9.8, 2.762, 2.938], [12.229, 7.159, 11.819], [12.314, 2.108, 0.373], [4.016, 9.201, 5.552], [12.587, 0.285, 1.179], [12.577, 9.909, 7.189], [6.395, 3.292, 3.617]], "Se": [[8.707, 5.578, 8.856], [0.281, 13.294, 8.194], [6.299, 0.802, 7.524], [0.456, 0.067, 12.322], [11.389, 10.254, 9.107], [10.696, 4.261, 9.171], [0.833, 7.868, 5.916], [7.45, 8.075, 13.29], [5.342, 1.729, 11.427], [7.741, 13.996, 2.58], [12.598, 11.441, 0.993], [3.451, 5.57, 9.636], [3.464, 14.158, 13.721], [6.437, 3.475, 10.277], [5.637, 8.393, 9.977], [2.211, 12.636, 9.34], [10.158, 2.339, 13.951], [9.888, 13.549, 7.165], [12.441, 13.43, 4.914], [3.554, 7.936, 9.119], [3.815, 0.601, 3.284], [6.947, 1.439, 13.106], [8.533, 13.456, 10.337], [13.459, 0.487, 3.302], [1.351, 9.675, 2.915], [9.747, 12.975, 1.975], [5.194, 11.266, 3.167], [7.107, 10.295, 14.135], [4.942, 0.706, 1.161], [11.996, 9.337, 1.596], [12.356, 13.563, 12.25], [8.48, 11.169, 11.029], [8.397, 0.253, 4.807], [1.597, 10.768, 13.386], [2.34, 6.382, 4.887], [10.848, 8.726, 12.439], [0.189, 5.41, 1.866], [13.935, 7.351, 13.249], [4.875, 2.642, 6.946]], "Si": [[6.861, 6.845, 4.232], [2.6, 2.426, 2.786], [1.755, 4.09, 0.861], [8.383, 3.934, 4.0], [0.483, 2.088, 11.274], [5.53, 9.209, 4.044], [6.342, 3.833, 5.7], [0.775, 4.957, 4.059], [3.593, 11.149, 4.81], [9.793, 8.683, 8.585], [0.913, 2.29, 8.545]]}}, "structure_relaxed_by_dft": {"cubic_cell_side_angstrom": 14.352, "positions_angstrom": {"S": [[6.554, 3.041, 13.88], [6.237, 8.97, 8.24], [7.434, 3.977, 12.388], [3.643, 4.171, 1.861], [13.847, 9.173, 4.5], [1.129, 4.14, 7.627], [10.866, 1.801, 12.049], [3.871, 11.565, 8.353], [4.316, 12.486, 13.022], [2.41, 2.122, 10.257], [8.877, 6.899, 3.475], [9.032, 11.603, 13.452], [1.196, 5.334, 9.322], [7.955, 9.989, 8.573], [2.075, 4.316, 12.962], [9.338, 7.798, 14.03], [5.413, 7.712, 3.1], [12.543, 11.443, 12.612], [4.434, 12.697, 6.716], [6.79, 14.217, 5.255], [6.491, 6.29, 6.194], [13.539, 1.924, 9.715], [1.507, 12.021, 4.935], [7.285, 9.463, 5.08], [12.296, 3.795, 3.427], [8.753, 7.038, 10.267], [0.17, 3.622, 12.505], [10.618, 11.289, 3.454], [1.334, 0.796, 7.107], [11.377, 4.798, 1.84], [13.025, 5.287, 4.654], [1.146, 9.808, 12.013], [10.016, 7.425, 7.028], [10.232, 9.745, 2.211], [1.298, 2.045, 1.121], [9.083, 3.982, 5.425], [10.622, 0.083, 5.875], [1.013, 7.777, 11.883], [10.78, 9.161, 6.172], [10.588, 13.691, 9.339], [11.097, 3.906, 11.894], [1.43, 3.186, 4.423], [4.088, 10.609, 13.847], [9.503, 3.935, 1.801], [11.858, 7.096, 11.813], [12.42, 1.684, 0.785], [3.788, 9.397, 5.725], [13.128, 14.292, 1.569], [12.314, 9.608, 7.419], [6.535, 4.236, 3.439]], "Se": [[8.776, 5.062, 9.255], [0.721, 13.314, 8.234], [7.37, 1.069, 6.944], [0.679, 14.145, 12.345], [11.164, 9.945, 9.336], [10.946, 4.236, 9.755], [0.505, 7.877, 5.992], [7.363, 8.507, 13.513], [5.513, 1.152, 11.601], [8.024, 13.424, 2.083], [13.165, 10.957, 0.454], [3.304, 5.7, 9.746], [3.333, 14.031, 14.229], [6.668, 2.795, 10.486], [5.091, 8.876, 10.228], [2.553, 12.865, 9.581], [10.365, 1.477, 14.14], [9.933, 12.957, 7.28], [12.608, 13.447, 5.266], [3.227, 8.072, 9.197], [3.735, 0.718, 3.477], [7.022, 0.851, 13.415], [8.698, 13.761, 10.437], [13.574, 0.501, 3.736], [0.933, 10.453, 3.46], [10.342, 13.078, 2.17], [4.781, 11.504, 3.286], [7.307, 10.72, 0.105], [4.98, 0.523, 1.451], [12.192, 9.083, 1.334], [12.647, 13.568, 12.583], [8.407, 11.579, 11.285], [7.66, 0.908, 3.45], [1.893, 10.325, 14.027], [2.077, 6.663, 4.749], [10.643, 8.803, 12.472], [0.381, 5.57, 1.577], [13.663, 7.075, 13.101], [5.838, 2.917, 6.926]], "Si": [[7.066, 7.44, 4.454], [2.591, 2.522, 2.754], [1.847, 4.051, 0.704], [8.59, 4.793, 3.503], [0.585, 1.845, 11.332], [5.312, 9.511, 4.239], [6.972, 4.319, 5.55], [0.664, 5.114, 3.824], [3.534, 11.436, 5.219], [9.447, 8.458, 8.815], [1.007, 2.243, 8.632]]}}, "run_times": ["melt and quench on a learned NEP in LAMMPS, and an anneal on PET-MAD-S 1.6, 6 runs (100 atoms): 902 to 1,665 s each on 4 vCPUs (AMD EPYC).", "r²SCAN+rVV10 relaxation in VASP, 6 runs (100 atoms): 304 to 2,735 s each on 16 vCPUs (AMD EPYC, Intel Xeon).", "r²SCAN response to a field in VASP, 4 runs (100 atoms): 1,771 to 2,663 s each on 16 vCPUs (AMD EPYC).", "r²SCAN+rVV10 force constants in VASP, 4 runs (100 atoms): 668 to 1,065 s each on 16 vCPUs (AMD EPYC).", "r²SCAN+rVV10 elastic constants in VASP, 5 runs (100 atoms): 752 to 2,682 s each on 16 vCPUs (AMD EPYC, Intel Xeon).", "HSE06 levels in VASP, 4 runs (100 atoms): 183 to 306 s each on 16 vCPUs (AMD EPYC).", "r²SCAN optical spectrum in VASP, 4 runs (100 atoms): 454 to 725 s each on 16 vCPUs (AMD EPYC, Intel Xeon).", "r²SCAN+rVV10 elastic constants in VASP, with no result: 810 s on 16 vCPUs (Intel Xeon)."]}